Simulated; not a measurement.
{"formula": "MnNi2Cu", "space_group": "P4/mmm", "property": "magnetocrystalline anisotropy and orbital moments", "method": {"name": "r²SCAN with spin–orbit coupling, in the projected form, by second variation, summed by tetrahedra", "program": "dft", "known_error": "On 20 ferromagnetic metals in our tests, given their measured structures and orders, it had the measured easy direction for 16 and the anisotropy constant within a factor of two for 10, but another order can reverse its sign. r²SCAN has no unique form for spins that can tilt. On 60 random magnets with small cells, in the DFT code but with smearing, older PAW data and coarser k-meshes, the spin–orbit part in its multicollinear form, which we trust less, differed from the projected form's by a median of 21%, and had the other sign for 6. In the projected form, second variation came within 10% of self-consistent runs for 56 of the 58 of those that had both."}, "notes": ["The anisotropy is for 0 K, and includes the dipolar energy. We haven't tested the orbital moments against measurements.", "The remaining notes are on the crystal's structure and ground state.", "r²SCAN can give a metal moments that are too large, or that the real one lacks, and can choose the wrong order."], "structure": {"cell": {"a": 3.633, "c": 3.465}, "sites": [["Mn", "1a", 0, 0, 0], ["Ni", "2e", 0, 0.5, 0.5], ["Cu", "1c", 0.5, 0.5, 0]], "relaxed_in": "r²SCAN", "starting_structure": "a calculated one from the Alexandria database"}, "values": {"anisotropy_constant_MJ_per_m3": -0.18, "anisotropy_energy_meV_per_magnetic_atom": -0.017, "easy_plane_at_right_angles_to": "c", "direction_is_clear_of_the_k_point_error": true, "field_that_turns_it_out_of_the_plane_T": 0.37, "spin_magnetisation_T": 1.22, "orbital_moments_μB": {"spins along c": {"Mn": 0.011, "Ni": 0.031, "Cu": 0.005}, "spins along a": {"Mn": 0.014, "Ni": 0.031, "Cu": 0.006}}}, "ground_state": {"method": "r²SCAN", "program": "dft", "energy_above_hull_meV_per_atom": 41, "magnetic_order": "ferromagnetic"}, "notes_on_the_results": {"notes": ["Spin–orbit coupling is added to the collinear state by second variation. In r²SCAN the spin moments within atomic spheres are Mn 3.65, Ni 0.57, Cu 0.08 μB. The magnetic atoms are taken to be those of Mn and Ni.", "The spins lie in the plane at right angles to c. Along c they cost 0.0172 meV per magnetic atom more, so K = −0.181 MJ/m³, to within about 0.018 from the k-points and how they are summed.", "In meV per magnetic atom, the energy along a less that along c is made of −0.0235 from spin–orbit coupling in second variation with smearing, −0.0027 from removing the smearing and +0.0090 from the dipolar fields between the atoms (without a sample's shape). Half the change in each element's spin–orbit energy is Mn −0.0240, Ni −0.0132, Cu +0.0146. That splits what two elements cause together equally between them, and would add up to the first part if second order were exact.", "Orbital moments are means over a site's atoms, projected on orthogonalised (Löwdin) atomic orbitals, in second variation, and positive where parallel to the atom's spin.", "As a magnet it has no easy axis, and so no magnetic hardness.", "The dipolar part is summed over the spin density of the run without spin–orbit coupling. It leaves out each atom's field on itself, taking an atom to be all the points that lie nearest to it. With touching spheres as the atoms, it would be +0.0087 meV per magnetic atom, in place of +0.0090.", "In its projected form, r²SCAN sees the spin density only along the direction that is being tested, so a tilt of the spins away from that direction has no exchange field.", "The finest k-mesh has 6,912 points. The directions' energies are summed on it by tetrahedra, which have no smearing but converge more slowly with the k-mesh. The density, the spin and orbital moments and the elements' shares have a Gaussian smearing of 0.1 eV. The PAW data and the cutoff, of 528 eV, are the defaults of the DFT code."]}, "run_times": {"this_property": ["r²SCAN single point (4 atoms, 864 k-points, spin-polarised): 12 s on 4 vCPUs (Intel Xeon).", "NumPy and SciPy, dipolar sum over the spin density: 2 s on 4 vCPUs (Intel Xeon).", "r²SCAN single point with force-theorem magnetic anisotropy, continued from the converged state (4 atoms, 864 k-points, 6,912-point k-mesh for the non-self-consistent bands, spin-polarised): 74 s on 4 vCPUs (Intel Xeon).", "Together these used 5.9 vCPU-minutes."]}}